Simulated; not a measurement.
{"title": "Selective deposition: binding and first reactions of HfCl₄ [hafnium tetrachloride] on α-cristobalite SiO₂(101) with 4.9 OCH₃ per nm²", "notation": "A star marks what is bound to the surface.", "series": [{"series": "Selective deposition: HfCl₄ [hafnium tetrachloride] on each surface", "what_changes": "the surface"}, {"series": "Selective deposition: each precursor on α-cristobalite SiO₂(101) with 4.9 OCH₃ per nm²", "what_changes": "the precursor"}], "method": {"slab": "The slab was cut from the bulk crystal, with two sheets of tetrahedra. Its lowest layers are held at the bulk's places, and their cut bonds are capped with H. Its top was annealed with the learned potential PET-MAD-S 1.6, and r²SCAN+rVV10 then chose among several forms. For this record DFT relaxed all but the 40 held atoms of the slab's 136 (Si₃₂C₈H₃₂O₆₄), in a periodic cell of 12.86 by 12.86 Å at 99° (1.63 nm²) that is 27.5 Å high.", "dft": "Plane-wave PAW DFT, with a cutoff of 540 eV (around which the plane waves fade out), the Γ point alone, Gaussian smearing of 0.01 eV and a dipole correction. Each gas is one molecule in a box, at the same cutoff. Structures were converged on r²SCAN+rVV10's own forces, to 0.03 eV/Å unless a doubt says otherwise, by our optimiser, in which a learned potential only chooses the next point. Each energy is then a single point with a search for lower electronic states, magnetic ones included. The values in HSE06-D3(BJ), optB88-vdW, rev-vdW-DF2 and ωB97M-V are such single points on r²SCAN+rVV10's structures, and not those methods' own minima or saddles.", "search_for_poses": "Poses of the whole molecule were proposed by the learned potential PET-MAD-S 1.6.0 and another learned potential, from 208 starts and by brief heating. DFT relaxed 7 of the lowest. The bound state is the lowest that stayed whole, of those and of the reactions' own starts, and a lower one may exist.", "search_for_reactions": "The sorts of reaction were chosen by rule, from the molecule's groups and the face's sites. Each was searched with the potential PET-MAD (PET-MAD-S 1.6, learned from r²SCAN without spin), with D3(BJ) added, from many docked starts at a few sites of each kind and from the lowest poses, by climbing from half-made bonds and by driving them. A second search with a learned potential proposed further paths. DFT followed the likeliest paths of the likeliest sorts, going by their tops and by how firmly their products are held. A product is its own path's, and a lower one may lie at another site. A saddle has a negative curvature in DFT, and was followed down on both sides. No barrier was searched for between the gas, the bound state and a path's own start. A lower path, or another reaction altogether, may exist.", "warnings": "The optimiser's points go through the program's interface for dynamics, which can warn of a trajectory's energy whenever the search jumps to an unrelated structure. A real change of electronic state at a given structure shows against its single point, and is then listed as a doubt.", "states": "All of these are r²SCAN+rVV10's, unless a key names another method. An atom's number is its place in the cell, and a bonded neighbour is any atom within about 1.3 times the sum of the covalent radii, which at a saddle can be a mere contact. Energies count from the surface before the step, with any arriving gas far away. An imaginary wavenumber is from DFT's curvature along a direction that the optimiser's model gave, so its size is a lower limit. A slab's gap and edges are those of the whole thin slab at its k-points, surface states and underside included, so they aren't the material's own. Where a molecule has no bound empty level, its LUMO is a state of its box. The dipole is the whole cell's, and is positive where its positive end is on top. Lists of vibrations hold the other atoms still, and so can give a smaller imaginary one. Positions are those of the molecule and the atoms that hold it, with the vacuum along +z."}, "known_errors": ["This method's transition states missed our check against measurements: r²SCAN+rVV10 put 18 of 19, mostly of small molecules on silicon and metals, lower against the gas than experiments do, and was off by 0.38 eV on average (76% of their mean size, or 3.7 decades in a rate at 250 °C), and rev-vdW-DF2 by 0.30 eV (59%). A second check judged r²SCAN+rVV10's mean errors by pass marks that we fixed beforehand. Its measurements are mostly of small molecules, and its desorptions mostly of weakly bound ones, near 200 K. The 55 free-energy barriers to desorption from metals were 22% off, mostly too high, which passes, but is no better than guessing one value for all (rev-vdW-DF2 was 30% off, mostly too low, and misses). Without Au and Ag r²SCAN+rVV10's error is 32%, which would miss. The 31 on bare oxides and graphite were 18% off, which passes (rev-vdW-DF2 was 29% off, and misses). The 20 prefactors of desorption were 1.5 decades off, mostly too high, which only just passes, but is no better than guessing one value for all. The 16 free-energy barriers to a first reaction on metals were 26% off, mostly too low, which misses (rev-vdW-DF2 was 26% off, mostly too low, and misses). The 14 free-energy barriers to a layer's decomposition on metals were 51% off, mostly too high, which misses, and is no better than guessing one value for all (rev-vdW-DF2 was 50% off, and misses). The worst was four times too high, in a perfect layer that left its fragments no free site, and 3 more layers gave no value. The 10 chances that a precursor reacts at a collision were 4.2 decades off, too high in 8, which misses, and is no better than guessing one value for all (rev-vdW-DF2 was 4.0 decades off, too high in 8, and misses). About half of those references are our estimates from the dose that saturates a face, whereas the calculation is for its best site. The 12 chances that H₂ or CH₄ reacts at a collision with a metal were 1.6 decades off, too high in 12, which passes (rev-vdW-DF2 was 1.0 decades off, too high in 10, and passes). The 43 full layers' densities were 27% off, which misses. On metals the outcome was right for 42 of 43 molecules that react on heating, and 18 of 27 that leave whole, which misses. Another 5 of its slowest cases hadn't ended. No rate was checked for a precursor of Mo, Ru or Hf, on a native oxide, or for any precursor on a layer.", "In r²SCAN+rVV10, 39 bound states moved by 0.02 eV on average (1% of the binding), and by 0.2 eV at most. The tops of 34 fastest reactions moved by 0.11 eV (11% of the barrier): four were lower by 0.1 to 0.5 eV, and three were higher, the worst by 0.8 and 1.2 eV. Once a slower reaction's top fell by 0.5 eV, which made it the fastest. Both searches share their potentials and their rules for sites, so they can miss the same path.", "Outside the rates, energies are electronic ones, extrapolated to no smearing, with no zero-point, thermal or entropy terms and no spin–orbit coupling. They hold for this slab and coverage, and the slab's size wasn't varied for this case.", "The face is one ideal slab, without steps, defects or impurities other than any that its description names, and it carries one such molecule in each cell.", "These are calculated steps on ideal slabs, and no forecast of whether or where a film grows, even where the methods agree. A rule that we built on such steps called 22 of 50 published cases of selective deposition rightly (44%), where always saying “no selectivity” gets 25."], "binding": {"value": {"quantity": "adsorption energy, which is negative where it binds. With its sign turned it's the barrier to desorption, if none lies in the way of adsorption", "eV": {"r²SCAN+rVV10": -1.07, "HSE06-D3(BJ)": -1.06, "optB88-vdW": -1.04, "rev-vdW-DF2": -0.74, "ωB97M-V": -1.22}, "agreement": "The slab's 5 methods with dispersion agree on the sign, and span 0.48 eV, or 45% of r²SCAN+rVV10's value."}, "relaxed_poses_above_the_lowest_in_r²SCAN+rVV10_eV": "0.00, 0.00, 0.01, 0.03 (it reacted), 0.09, 0.09, 0.12 (it reacted). These are the relaxations' own energies, before any search for a lower magnetic state.", "held_by": "2 bonds between its Hf and the face's O", "shortest_distances_Å": {"its Hf to the face's O": 2.28}, "its_most_stretched_bond": "Hf–Cl, by 4%", "states": {"the surface alone": {"bonded_neighbours_Å": {"O85": "Si61 1.61, Si81 1.62", "O117": "C121 1.43, Si81 1.62"}, "bader_charges_e": {"O85": -1.68, "O117": -1.42}, "gap_eV": {"r²SCAN+rVV10": 6.26, "HSE06-D3(BJ)": 7.03}, "band_edges_from_the_vacuum_eV": {"r²SCAN+rVV10": {"highest_filled": -6.72, "lowest_empty": -0.47}, "HSE06-D3(BJ)": {"highest_filled": -7.58, "lowest_empty": -0.55}}, "dipole_e_Å": 0.75}, "the free molecule": {"bonded_neighbours_Å": {"Hf137": "Cl141 2.30, Cl138 2.30, Cl140 2.30, Cl139 2.30"}, "bader_charges_e": {"Hf137": 2.39}, "homo_lumo_gap_eV": {"r²SCAN+rVV10": 5.88, "HSE06-D3(BJ)": 6.82}}, "the bound molecule": {"bonded_neighbours_Å": {"O85": "Si81 1.64, Si61 1.66, Hf137 2.51", "O117": "C121 1.45, Si81 1.66, Hf137 2.28", "Hf137": "O117 2.28, O85 2.51, Cl139 2.33, Cl140 2.34, Cl138 2.38, Cl141 2.40"}, "bader_charges_e": {"O85": -1.67, "O117": -1.42, "Hf137": 2.5, "sum over the atoms from the gas": -0.06}, "gap_eV": {"r²SCAN+rVV10": 4.98, "HSE06-D3(BJ)": 6.05}, "dipole_e_Å": 0.04}}, "vibrations": {"method": "r²SCAN+rVV10, harmonic, with imaginary wavenumbers written as negative", "moving_atoms": "Cl4HfO2Si", "zero_point_energy_less_the_reactants_eV": 0.02, "wavenumbers_per_cm": [1015, 945, 747, 719, 575, 458, 426, 389, 364, 360, 338, 332, 320, 152, 142, 137, 119, 107, 104, 74, 61, 50, 45, 40]}, "positions_Å": "Si61 7.53 14.07 11.84; Si81 5.23 12.29 12.75; O85 6.52 13.28 12.91; O117 5.24 11.79 14.33; C121 4.15 11.06 14.95; Hf137 6.60 13.26 15.42; Cl138 8.28 11.61 15.04; Cl139 6.07 12.58 17.58; Cl140 8.07 15.06 15.63; Cl141 4.66 14.65 15.13"}, "reactions": [{"sort": "a swap of its Cl for the face's OMe", "equation": "OMe* + HfCl₄ → Cl* + HfCl₃(OMe)", "reacting_bonds": {"where_the_path's_search_began": "in place of an O atom bonded to one C and one Si", "bonds_to_form": ["Hf137–O117", "Cl138–Si81"], "bonds_to_break": ["O117–Si81"], "bonds_free_to_break_or_stay": ["Hf137–Cl138"]}, "outcome": "Two saddles were found on the path.", "values": [{"quantity": "barrier, from the bound molecule to the highest saddle", "eV": {"r²SCAN+rVV10": 1.39, "HSE06-D3(BJ)": 1.4, "optB88-vdW": 1.36, "rev-vdW-DF2": 1.3, "ωB97M-V": 1.41}, "agreement": "The slab's 5 methods with dispersion span 0.11 eV, or 8% of r²SCAN+rVV10's value."}, {"quantity": "energy of the highest saddle, from the reactants apart", "eV": {"r²SCAN+rVV10": 0.32, "HSE06-D3(BJ)": 0.35, "optB88-vdW": 0.32, "rev-vdW-DF2": 0.56, "ωB97M-V": 0.19}, "agreement": "The slab's 5 methods with dispersion agree on the sign, and span 0.37 eV, or 116% of r²SCAN+rVV10's value."}, {"quantity": "reaction energy with all the products on the surface, from the reactants apart", "eV": {"r²SCAN+rVV10": 0.08, "HSE06-D3(BJ)": 0.06, "optB88-vdW": 0.02, "rev-vdW-DF2": 0.28, "ωB97M-V": -0.02}, "agreement": "The slab's 5 methods with dispersion lie on both sides of zero, and span 0.30 eV, about a value near zero."}, {"quantity": "reaction energy with the by-product in the gas, from the reactants apart", "eV": {"r²SCAN+rVV10": 0.38, "HSE06-D3(BJ)": 0.32, "optB88-vdW": 0.37, "rev-vdW-DF2": 0.32, "ωB97M-V": 0.38}, "agreement": "The slab's 5 methods with dispersion agree on the sign, and span 0.06 eV, or 16% of r²SCAN+rVV10's value."}, {"quantity": "desorption energy of the by-product, which includes the surface's relaxation afterwards, with no barrier searched for", "eV": {"r²SCAN+rVV10": 0.3, "HSE06-D3(BJ)": 0.26, "optB88-vdW": 0.35, "rev-vdW-DF2": 0.04, "ωB97M-V": 0.4}, "agreement": "The slab's 5 methods with dispersion agree on the sign, and span 0.36 eV, or 120% of r²SCAN+rVV10's value."}], "states": [{"state": "the path's start", "is": "a minimum", "energy_eV": -1.07, "lengths_Å": {"Hf137–O117": 2.28, "Cl138–Si81": 4.89, "O117–Si81": 1.65, "Hf137–Cl138": 2.33}, "bonded_neighbours_Å": {"Si81": "O57 1.59, O78 1.59, O85 1.64, O117 1.65", "O117": "C121 1.45, Si81 1.65, Hf137 2.28", "Hf137": "O117 2.28, O85 2.50, Cl138 2.33, Cl139 2.34, Cl140 2.38, Cl141 2.40", "Cl138": "Hf137 2.33"}, "bader_charges_e": {"Si81": 3.35, "O117": -1.42, "Hf137": 2.5, "Cl138": -0.62, "sum over the atoms from the gas": -0.06}, "gap_eV": {"r²SCAN+rVV10": 5.01, "HSE06-D3(BJ)": 6.08}, "dipole_e_Å": 0.04, "other_bonds_since_the_reactants": "O85–Hf137 formed"}, {"state": "saddle 1", "is": "a saddle", "energy_eV": 0.32, "lengths_Å": {"Hf137–O117": 2.17, "Cl138–Si81": 2.53, "O117–Si81": 1.77, "Hf137–Cl138": 2.54}, "angles_deg": {"Si81–O117–Hf137": 98, "Cl138–Hf137–O117": 69, "O117–Si81–Cl138": 75, "Hf137–Cl138–Si81": 72}, "imaginary_wavenumber_per_cm": 72, "bonded_neighbours_Å": {"Si81": "O78 1.61, O57 1.63, O85 1.66, O117 1.77, Cl138 2.53", "O117": "C121 1.44, Si81 1.77, Hf137 2.17", "Hf137": "O117 2.17, O85 2.45, Cl139 2.33, Cl140 2.34, Cl141 2.35, Cl138 2.54", "Cl138": "Si81 2.53, Hf137 2.54"}, "bader_charges_e": {"Si81": 3.28, "O117": -1.37, "Hf137": 2.5, "Cl138": -0.67}, "gap_eV": {"r²SCAN+rVV10": 4.63, "HSE06-D3(BJ)": 5.83}, "dipole_e_Å": 0.28, "other_bonds_since_the_reactants": "O85–Hf137 formed"}, {"state": "intermediate 1", "is": "a minimum", "energy_eV": 0.26, "lengths_Å": {"Hf137–O117": 2.09, "Cl138–Si81": 2.19, "O117–Si81": 1.91, "Hf137–Cl138": 2.78}, "other_bonds_since_the_reactants": "O85–Hf137 formed"}, {"state": "saddle 2", "is": "a saddle", "energy_eV": 0.3, "lengths_Å": {"Hf137–O117": 2.0, "Cl138–Si81": 2.1, "O117–Si81": 2.24, "Hf137–Cl138": 2.95}, "angles_deg": {"Si81–O117–Hf137": 93, "Cl138–Hf137–O117": 64, "O117–Si81–Cl138": 78, "Hf137–Cl138–Si81": 73}, "imaginary_wavenumber_per_cm": 93, "bonded_neighbours_Å": {"Si81": "O78 1.61, O57 1.63, O85 1.67, O117 2.24, Cl138 2.10", "O117": "C121 1.43, Hf137 2.00, Si81 2.24", "Hf137": "O117 2.00, O85 2.39, Cl141 2.32, Cl139 2.33, Cl140 2.35, Cl138 2.95", "Cl138": "Si81 2.10, Hf137 2.95"}, "bader_charges_e": {"Si81": 3.28, "O117": -1.24, "Hf137": 2.5, "Cl138": -0.76}, "gap_eV": {"r²SCAN+rVV10": 4.73, "HSE06-D3(BJ)": 5.94}, "dipole_e_Å": 0.25, "other_bonds_since_the_reactants": "O85–Hf137 formed"}, {"state": "the path's end", "is": "a minimum", "energy_eV": 0.08, "lengths_Å": {"Hf137–O117": 1.92, "Cl138–Si81": 2.06, "O117–Si81": 3.25, "Hf137–Cl138": 2.98}, "bonded_neighbours_Å": {"Si81": "O57 1.59, O78 1.60, O85 1.64, Cl138 2.06", "O117": "C121 1.41, Hf137 1.92", "Hf137": "O117 1.92, O85 2.57, Cl141 2.32, Cl139 2.34, Cl140 2.40, Cl138 2.98", "Cl138": "Si81 2.06, Hf137 2.98"}, "bader_charges_e": {"Si81": 3.29, "O117": -1.21, "Hf137": 2.49, "Cl138": -0.77}, "gap_eV": {"r²SCAN+rVV10": 4.94, "HSE06-D3(BJ)": 6.05}, "dipole_e_Å": 0.04, "other_bonds_since_the_reactants": "O85–Hf137 formed"}, {"state": "the surface after the step", "is": "a minimum", "lengths_Å": {"Cl138–Si81": 2.03}, "bonded_neighbours_Å": {"Si81": "O78 1.61, O57 1.61, O85 1.61, Cl138 2.03", "Cl138": "Si81 2.03"}, "bader_charges_e": {"Si81": 3.3, "Cl138": -0.79}, "gap_eV": {"r²SCAN+rVV10": 6.21, "HSE06-D3(BJ)": 7.02}, "band_edges_from_the_vacuum_eV": {"r²SCAN+rVV10": {"highest_filled": -6.76, "lowest_empty": -0.55}, "HSE06-D3(BJ)": {"highest_filled": -7.62, "lowest_empty": -0.6}}, "dipole_e_Å": 0.67}, {"state": "the leaving gas", "is": "a molecule of HfCH₃OCl₃", "lengths_Å": {"Hf137–O117": 1.86}, "bonded_neighbours_Å": {"O117": "C121 1.40, Hf137 1.86", "Hf137": "O117 1.86, Cl139 2.32, Cl140 2.32, Cl141 2.32"}, "bader_charges_e": {"O117": -1.21, "Hf137": 2.46}, "homo_lumo_gap_eV": {"r²SCAN+rVV10": 6.04, "HSE06-D3(BJ)": 7.07}}], "vibrations_at_its_top": {"method": "r²SCAN+rVV10, harmonic, with imaginary wavenumbers written as negative", "moving_atoms": "CH3Cl4HfO4Si", "zero_point_energy_less_the_reactants_eV": 0.03, "wavenumbers_per_cm": [3159, 3125, 3036, 1491, 1489, 1468, 1205, 1178, 1099, 1031, 1027, 942, 671, 627, 538, 487, 463, 435, 378, 366, 363, 355, 349, 316, 282, 257, 246, 232, 210, 182, 179, 155, 141, 130, 112, 99, 85, 71, 59, 43, 39, -63]}, "positions_Å": {"saddle 1": "O57 5.45 11.16 11.82; O78 4.00 13.13 12.31; Si81 5.27 12.35 12.93; O85 6.74 13.12 12.95; O117 5.00 13.06 14.53; C121 3.78 12.85 15.27; H125 3.71 11.81 15.58; H129 3.82 13.49 16.15; H133 2.93 13.11 14.64; Hf137 6.98 12.71 15.36; Cl138 5.92 10.55 14.58; Cl139 6.32 12.47 17.57; Cl140 9.04 11.61 15.23; Cl141 7.70 14.95 15.47", "the surface after the step": "O57 5.35 11.11 11.71; O78 3.86 13.14 12.38; Si81 5.17 12.30 12.79; O85 6.46 13.26 12.84; Cl138 4.91 11.54 14.65"}}, {"sort": "scission of its Hf–Cl bond", "equation": "HfCl₄ → HfCl₃* + Cl*, opening one of the face's Si–O bonds", "reacting_bonds": {"where_the_path's_search_began": "with the molecule's Hf brought to an O atom bonded to two Si, and its Cl to a Si atom bonded to four O, across the bond between those", "bonds_to_form": ["Hf137–O85", "Cl138–Si81"], "bonds_to_break": ["Hf137–Cl138", "O85–Si81"]}, "outcome": "One saddle was found on the path.", "doubts": ["Some of these results are doubtful; see the notes after them."], "values": [{"quantity": "barrier, from the bound molecule to the highest saddle", "eV": {"r²SCAN+rVV10": 1.74, "HSE06-D3(BJ)": 1.78, "optB88-vdW": 1.73, "rev-vdW-DF2": 1.69, "ωB97M-V": 1.71}, "agreement": "The slab's 5 methods with dispersion span 0.09 eV, or 5% of r²SCAN+rVV10's value."}, {"quantity": "energy of the highest saddle, from the reactants apart", "eV": {"r²SCAN+rVV10": 0.68, "HSE06-D3(BJ)": 0.73, "optB88-vdW": 0.69, "rev-vdW-DF2": 0.94, "ωB97M-V": 0.49}, "agreement": "The slab's 5 methods with dispersion agree on the sign, and span 0.45 eV, or 66% of r²SCAN+rVV10's value."}, {"quantity": "reaction energy with all the products on the surface, from the reactants apart", "eV": {"r²SCAN+rVV10": 0.41, "HSE06-D3(BJ)": 0.45, "optB88-vdW": 0.47, "rev-vdW-DF2": 0.75, "ωB97M-V": 0.21}, "agreement": "The slab's 5 methods with dispersion agree on the sign, and span 0.54 eV, or 132% of r²SCAN+rVV10's value."}], "states": [{"state": "the saddle", "is": "a saddle", "energy_eV": 0.68, "lengths_Å": {"Hf137–O85": 2.05, "Cl138–Si81": 2.07, "Hf137–Cl138": 4.25, "O85–Si81": 2.29}, "angles_deg": {"Cl138–Hf137–O85": 67, "Si81–O85–Hf137": 100, "Hf137–Cl138–Si81": 50, "O85–Si81–Cl138": 130}, "imaginary_wavenumber_per_cm": 128, "bonded_neighbours_Å": {"Si81": "O78 1.62, O57 1.63, O117 1.73, Cl138 2.07", "O85": "Si61 1.63, Hf137 2.05", "Hf137": "O85 2.05, O117 2.25, O100 2.50, Cl140 2.34, Cl139 2.38, Cl141 2.38", "Cl138": "Si81 2.07"}, "bader_charges_e": {"Si81": 3.26, "O85": -1.52, "Hf137": 2.56, "Cl138": -0.77, "sum over the atoms from the gas": -0.13}, "gap_eV": {"r²SCAN+rVV10": 4.65, "HSE06-D3(BJ)": 5.66}, "dipole_e_Å": 0.15, "other_bonds_since_the_reactants": "O100–Hf137 and O117–Hf137 formed"}, {"state": "the path's end", "is": "a minimum", "energy_eV": 0.41, "lengths_Å": {"Hf137–O85": 1.97, "Cl138–Si81": 2.03, "Hf137–Cl138": 4.59, "O85–Si81": 3.03}, "bonded_neighbours_Å": {"Si81": "O78 1.60, O57 1.60, O117 1.67, Cl138 2.03", "O85": "Si61 1.62, Hf137 1.97", "Hf137": "O85 1.97, O100 2.42, O117 2.43, Cl140 2.36, Cl139 2.38, Cl141 2.39", "Cl138": "Si81 2.03"}, "bader_charges_e": {"Si81": 3.28, "O85": -1.49, "Hf137": 2.56, "Cl138": -0.78, "sum over the atoms from the gas": -0.16}, "gap_eV": {"r²SCAN+rVV10": 4.89, "HSE06-D3(BJ)": 5.91}, "dipole_e_Å": 0.13, "other_bonds_since_the_reactants": "O100–Hf137 and O117–Hf137 formed"}], "notes_on_the_results": {"doubts": ["At the path's start Hf137–Cl138 parted already. No saddle was located for that, and one may lie higher."]}}], "other_sorts_that_were_searched": [{"sort": "a reaction in which the face's O–C bond parts", "equation": "HfCl₄ → HfCl₄(CH₃)*, with what it took from the face in brackets", "outcome": "A proposed pose had this reaction, but DFT found no way to it from the gas."}], "rates": {"about": "Rates are by transition-state theory, from each named method's energies on r²SCAN+rVV10's structures, with a value for each temperature. The spread is the range of the methods' logarithms. rev-vdW-DF2 and optB88-vdW are close kin, so their agreement shows little. Gases are ideal, with their translation, rigid rotation, symmetry number and spin. Calculated vibrations are r²SCAN+rVV10's harmonic ones, of the whole molecule and of the surface's light atoms that it engages. A small imaginary one counts as real, and any under 50 cm⁻¹ is raised to that. Estimated vibrations come from a rule of ours, which turns a gas's rigid motions into soft vibrations and is fitted to calculated ones, so their prefactors are only typical ones. On 919 calculated states, most of them outside that fit, it misses the free energy's thermal part by 12% on average (about 13-fold in a rate at 280 °C), and by far more with bulky ligands, so it's shifted to match a like calculated state where there is one. Every site is taken to cover 0.2 nm², to match the calculated one, to ignore its neighbours and to trap each molecule that strikes it while it's empty. Desorption follows from that by detailed balance. “At once” marks a constant over kT/h, about 10¹³ s⁻¹, where this theory fails and no spread is given. A reaction's rate is how fast an unreacted site is converted for good, if that were its only reaction. A product can fall back until its by-product leaves, or until a further step uses it up, which is assumed to take a second. Only the time that a site spends unreacted is counted, so a rate can exceed that step's. The rate includes the wait for a molecule, so it can't exceed the collisions, and methods that all reach that limit may still differ on the barrier. Tunnelling, other conformers and a weakly bound molecule's free gliding are left out, so the spread isn't the whole error. These are single steps on an ideal face, and not rates of growth.", "celsius": [150, 250, 350, 450], "gas_pressure_Pa": 10, "log10_collisions_with_a_site_per_second": [4.2, 4.1, 4.1, 4.0], "the_whole_molecule": {"vibrations": "calculated", "entropy_of_adsorption_J_per_mol_K_at_250_C_and_1_bar": -176, "desorption": {"log10_prefactor_per_second_at_250_C": 17.1, "arrhenius_activation_energy_eV_at_250_C": {"r²SCAN+rVV10": 0.96, "rev-vdW-DF2": 0.63, "optB88-vdW": 0.94, "HSE06-D3(BJ)": 0.95, "ωB97M-V": 1.11}, "log10_rate_constant_per_second": {"r²SCAN+rVV10": [5.6, 7.8, 9.3, 10.3], "rev-vdW-DF2": [9.5, 11.0, 11.9, 12.6], "optB88-vdW": [5.9, 8.1, 9.5, 10.5], "HSE06-D3(BJ)": [5.8, 8.0, 9.4, 10.4], "ωB97M-V": [3.8, 6.4, 8.1, 9.3], "spread": [5.7, 4.6, 3.8, 3.3]}}, "log10_share_of_sites_taken_if_it_did_not_react": {"r²SCAN+rVV10": [-1.5, -3.7, -5.2, -6.3], "rev-vdW-DF2": [-5.3, -6.9, -7.9, -8.6], "optB88-vdW": [-1.8, -4.0, -5.4, -6.5], "HSE06-D3(BJ)": [-1.6, -3.8, -5.3, -6.4], "ωB97M-V": [-0.2, -2.3, -4.0, -5.2], "spread": [5.1, 4.6, 3.9, 3.4]}}, "reactions": [{"equation": "OMe* + HfCl₄ → Cl* + HfCl₃(OMe)", "vibrations": "calculated", "over_its_transition_state_from_the_bound_molecule": {"log10_prefactor_per_second_at_250_C": 11.3, "arrhenius_activation_energy_eV_at_250_C": {"r²SCAN+rVV10": 1.38, "rev-vdW-DF2": 1.3, "optB88-vdW": 1.36, "HSE06-D3(BJ)": 1.4, "ωB97M-V": 1.4}, "log10_rate_constant_per_second": {"r²SCAN+rVV10": [-5.1, -2.0, 0.2, 1.7], "rev-vdW-DF2": [-4.1, -1.2, 0.8, 2.3], "optB88-vdW": [-4.9, -1.8, 0.3, 1.9], "HSE06-D3(BJ)": [-5.3, -2.1, 0.0, 1.6], "ωB97M-V": [-5.3, -2.2, 0.0, 1.6], "spread": [1.2, 1.0, 0.8, 0.7]}}, "log10_reverse_rate_constant_per_second": {"r²SCAN+rVV10": [8.3, 8.9, 9.3, 9.5], "rev-vdW-DF2": [7.8, 8.5, 8.9, 9.2], "optB88-vdW": [7.6, 8.3, 8.7, 9.1], "HSE06-D3(BJ)": [7.7, 8.4, 8.8, 9.2], "ωB97M-V": [8.7, 9.2, 9.5, 9.7], "spread": [1.1, 0.9, 0.8, 0.6]}, "desorption_of_its_by_product": "at once", "log10_chance_that_a_colliding_molecule_reacts_before_it_leaves": {"r²SCAN+rVV10": [-10.7, -9.8, -9.1, -8.6], "rev-vdW-DF2": [-13.6, -12.1, -11.1, -10.3], "optB88-vdW": [-10.8, -9.8, -9.2, -8.6], "HSE06-D3(BJ)": [-11.1, -10.1, -9.4, -8.8], "ωB97M-V": [-9.2, -8.5, -8.1, -7.7], "spread": [4.4, 3.6, 3.0, 2.6]}, "log10_rate_per_site_per_second_if_it_were_the_only_reaction": {"r²SCAN+rVV10": [-6.6, -5.7, -5.1, -4.6], "rev-vdW-DF2": [-9.5, -8.0, -7.0, -6.3], "optB88-vdW": [-6.6, -5.7, -5.1, -4.6], "HSE06-D3(BJ)": [-7.0, -6.0, -5.3, -4.8], "ωB97M-V": [-5.5, -4.4, -4.0, -3.7], "spread": [4.0, 3.6, 3.0, 2.6]}}, {"equation": "HfCl₄ → HfCl₃* + Cl*, opening one of the face's Si–O bonds", "note": "By r²SCAN+rVV10 at 150 °C its product mostly falls back, so its rate rests on the assumed further step, and would be higher if that is quicker.", "vibrations": "calculated and estimated", "over_its_transition_state_from_the_bound_molecule": {"log10_prefactor_per_second_at_250_C": 11.3, "log10_rate_constant_per_second": {"r²SCAN+rVV10": [-9.4, -5.4, -2.7, -0.8], "rev-vdW-DF2": [-8.7, -4.9, -2.3, -0.4], "optB88-vdW": [-9.2, -5.3, -2.6, -0.7], "HSE06-D3(BJ)": [-9.9, -5.8, -3.1, -1.1], "ωB97M-V": [-8.9, -5.1, -2.4, -0.5], "spread": [1.2, 0.9, 0.8, 0.7]}}, "log10_rate_per_site_per_second_if_it_were_the_only_reaction": {"r²SCAN+rVV10": [-20.3, -19.3, -18.6, -18.1], "rev-vdW-DF2": [-24.3, -22.5, -21.3, -20.4], "optB88-vdW": [-20.9, -19.8, -19.0, -18.4], "HSE06-D3(BJ)": [-20.8, -19.7, -18.9, -18.3], "ωB97M-V": [-18.3, -17.3, -16.9, -16.6], "spread": [6.0, 5.2, 4.4, 3.8]}}]}, "run_times": ["placing of the adsorbate's starts, by geometry alone: 3 s on 4 vCPUs (AMD EPYC).", "relaxations with a learned potential, and not DFT, 2 runs (141 atoms): 2 to 30 s each on one shared H100.", "anneals by molecular dynamics, and relaxations with a learned potential, and not DFT, 4 runs (132 to 141 atoms): 32 to 66 s each on one shared H100.", "search for poses with the learned potential PET-MAD-S 1.6.0 and D3 (141 atoms): 2,337 s on 16 vCPUs (AMD EPYC).", "r²SCAN+rVV10 relaxation, with the learned potential PET-MAD choosing the steps, 15 runs (132 to 141 atoms): 41 to 732 s each on 16 vCPUs (AMD EPYC, Intel Xeon).", "r²SCAN+rVV10 single point, with a search for lower electronic states, 18 runs (132 to 141 atoms): 59 to 422 s each on 16 vCPUs (AMD EPYC, Intel Xeon).", "r²SCAN+rVV10 relaxation of a molecule in the DFT code, with the learned potential PET-MAD choosing the steps, 2 runs (5 to 9 atoms): 19 to 89 s each on 8 vCPUs (AMD EPYC, Intel Xeon).", "r²SCAN+rVV10 single point of a molecule in the DFT code, with a search for lower electronic states, 2 runs (5 to 9 atoms): 35 to 100 s each on 8 vCPUs (AMD EPYC, Intel Xeon).", "search for the step's paths with the learned potential PET-MAD and D3(BJ), 2 runs (141 atoms): 4,261 to 9,534 s each on 16 vCPUs (AMD EPYC).", "first guesses at the step's saddles with the learned potential PET-MAD and D3(BJ), 2 runs (141 atoms): 647 to 877 s each on 16 vCPUs (AMD EPYC).", "searches for saddles and their ends with a learned potential, and not DFT, 6 runs (141 atoms): 10 to 273 s each on one shared H100.", "turning groups about their bonds, with no energies, 2 runs: 3 s each on 4 vCPUs (AMD EPYC).", "checks of the proposed structures with the learned potential PET-MAD and D3(BJ), 2 runs (141 atoms): 311 to 433 s each on 8 vCPUs (AMD EPYC).", "r²SCAN+rVV10 search for saddles and their ends in the DFT code, with the learned potential PET-MAD choosing the steps, 3 runs (141 atoms): 574 to 3,138 s each on 32 vCPUs (AMD EPYC, Intel Xeon).", "rev-vdW-DF2 single point of a molecule in the DFT code, with a search for lower electronic states, 2 runs (5 to 9 atoms): 25 to 144 s each on 8 vCPUs (AMD EPYC, Intel Xeon).", "optB88-vdW single point of a molecule in the DFT code, with a search for lower electronic states, 2 runs (5 to 9 atoms): 25 to 56 s each on 8 vCPUs (AMD EPYC, Intel Xeon).", "HSE06-D3(BJ) single point of a molecule in the DFT code, with a search for lower electronic states, 2 runs (5 to 9 atoms): 31 to 200 s each on 8 vCPUs (AMD EPYC, Intel Xeon).", "ωB97M-V single point of a molecule in the DFT code, with a search for lower electronic states, 2 runs (5 to 9 atoms): 54 to 183 s each on 8 vCPUs (AMD EPYC, Intel Xeon).", "rev-vdW-DF2 single point, with a search for lower electronic states, 3 runs (136 to 141 atoms): 61 to 107 s each on 16 vCPUs (AMD EPYC, Intel Xeon).", "optB88-vdW single point, with a search for lower electronic states, 3 runs (136 to 141 atoms): 49 to 112 s each on 16 vCPUs (AMD EPYC, Intel Xeon).", "HSE06-D3(BJ) single point, with a search for lower electronic states, 3 runs (136 to 141 atoms): 206 to 636 s each on 16 vCPUs (AMD EPYC, Intel Xeon).", "ωB97M-V single point, with a search for lower electronic states, 3 runs (136 to 141 atoms): 883 to 1,757 s each on 16 vCPUs (Intel Xeon).", "rev-vdW-DF2 single points on 5 structures in the DFT code, with a search for lower electronic states (141 atoms): 889 s on 16 vCPUs (Intel Xeon).", "optB88-vdW single points on 5 structures in the DFT code, with a search for lower electronic states (141 atoms): 297 s on 16 vCPUs (Intel Xeon).", "HSE06-D3(BJ) single points on 5 structures in the DFT code, with a search for lower electronic states (141 atoms): 1,148 s on 16 vCPUs (AMD EPYC).", "a run of the DFT code that needed more memory (141 atoms): 1,482 s on 16 vCPUs (AMD EPYC).", "ωB97M-V single points on 5 structures in the DFT code, with a search for lower electronic states (141 atoms): 3,779 s on 32 vCPUs (AMD EPYC).", "rev-vdW-DF2 single points on 3 structures in the DFT code, with a search for lower electronic states (141 atoms): 174 s on 16 vCPUs (AMD EPYC).", "optB88-vdW single points on 3 structures in the DFT code, with a search for lower electronic states (141 atoms): 190 s on 16 vCPUs (AMD EPYC).", "HSE06-D3(BJ) single points on 3 structures in the DFT code, with a search for lower electronic states (141 atoms): 737 s on 16 vCPUs (AMD EPYC).", "ωB97M-V single points on 3 structures in the DFT code, with a search for lower electronic states (141 atoms): 2,334 s on 16 vCPUs (AMD EPYC).", "r²SCAN+rVV10 force constants by finite differences in the DFT code, 8 runs (132 to 141 atoms): 322 to 3,487 s each on 16 vCPUs (AMD EPYC, Intel Xeon).", "r²SCAN+rVV10 force constants by finite differences in the DFT code, 2 runs (5 to 9 atoms): 127 to 366 s each on 8 vCPUs (AMD EPYC)."]}